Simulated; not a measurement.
{"material": "amorphous Al₆₀Hf₁₈Ti₁₄La₈ oxide", "family": "amorphous high-κ oxides", "design": {"base": "Al", "second": "Hf", "second_percent": 18, "third": "Ti", "third_percent": 14, "fourth": "La", "fourth_percent": 8, "nitrogen": 0}, "nominal_atomic_percent": {"Al": 22.56, "Hf": 6.77, "La": 3.01, "O": 62.41, "Ti": 5.26}, "method": "One cell of this glass, which learned potentials quenched from the melt and DFT then relaxed. One cell's values scatter about the glass's. Springs kept the hot anions from pairing. So fast a quench leaves more disorder than a real glass has, and the composition may really crystallise or unmix. VASP then calculated the cells in r²SCAN+rVV10 at one k-point, without spin. A cell counts as relaxed if no force is over 0.15 eV/Å. A learned potential proposes how the ions follow a strain or a field, and directions in which it slides are pinned. That can leave one cell's modulus a fifth too high. The moduli are Voigt's averages, an upper bound. Neighbours are counted within 1.32 times the cation's usual distance to its three nearest anions, and their means are over the cations. The mean bond length averages each kind of bond's median. The formation energy is from the elements' crystals and molecules, whose runs had their own cutoff and k-meshes, with no correction. The electrons' responses are plain r²SCAN's. The spectrum is of independent electrons on a finer mesh, with the empty bands raised by HSE06's shift. Tauc's line is fitted where α is 30,000 to 200,000 per cm, and no gap is given where it ends well below the cells' lowest transitions. The index is at 633 nm, from ε∞ in a finite field, with that spectrum's dispersion.", "check_against_measurements": {"summary": "Against measurements on dense films and bulk glasses of oxides and oxynitrides, this method's mean error, and its root-mean-square error in a change, were: density 1% low and 5% (45 cases); Young's modulus 18% low and 21% (29 cases); index 1% high and 3% (34 cases); dielectric constant κ 3% low and 37% (76 cases); Tauc gap 13% low and 23% (31 cases, and 1 with no value). Over amorphous materials of all sorts, they were 1% high and 2% for 50 bond lengths, and 1% high and 13% for 53 coordination numbers. No formation energy or thermal conductivity was compared.", "properties": {"density": {"bar": "met", "least_change_taken_as_resolved": "12%"}, "Young's modulus": {"bar": "missed, with an error in a change of 21% (23% among films), against a bar of 11% and 64% for predicting no change", "least_change_taken_as_resolved": "26%"}, "refractive index": {"bar": "missed, with an error in a change of 4.1% among films, against a bar of 3.5% and 19% for predicting no change", "least_change_taken_as_resolved": "7%"}, "dielectric constant κ": {"bar": "missed, with an error in a change of 37% (45% among films), against a bar of 15% and 90% for predicting no change", "least_change_taken_as_resolved": "57%"}, "Tauc gap": {"bar": "missed, with an error in a change of 23%, against a bar of 9% and 39% for predicting no change", "least_change_taken_as_resolved": "26%"}, "mean bond length": {"bar": "missed, with an error in a change of 2.7% among films, against a bar of 2% and 22% for predicting no change", "least_change_taken_as_resolved": "4%"}, "mean coordination number": {"bar": "missed, with an error in a change of 13% (15% among films), against a bar of 10% and 69% for predicting no change", "least_change_taken_as_resolved": "17%"}}}, "atoms_in_the_cell": {"Al": 23, "Hf": 7, "La": 3, "O": 63, "Ti": 5}, "density_g_per_cm3": 5.054, "youngs_modulus_gpa": 136.53, "mean_coordination": 5.395, "mean_bond_length_angstrom": 1.986, "formation_energy_ev_per_atom": -3.381, "bulk_modulus_gpa": 99.474, "shear_modulus_gpa": 53.699, "failures": [], "structure_from_the_learned_potential": {"cubic_cell_side_angstrom": 10.522, "positions_angstrom": {"Al": [[0.263, 4.731, 8.637], [3.439, 3.432, 2.36], [7.993, 8.4, 9.952], [3.523, 6.292, 4.0], [0.628, 9.156, 6.403], [7.754, 0.865, 10.36], [9.872, 7.274, 7.97], [9.142, 5.025, 5.765], [2.462, 2.933, 9.802], [4.969, 3.231, 7.805], [10.183, 2.916, 3.782], [0.521, 4.061, 1.275], [7.294, 9.911, 5.052], [10.493, 6.926, 0.452], [5.021, 2.144, 0.151], [2.873, 7.376, 1.157], [10.035, 0.903, 1.975], [7.789, 5.605, 0.258], [8.624, 1.985, 5.702], [5.461, 5.147, 2.002], [3.431, 9.059, 5.455], [1.005, 5.68, 3.484], [2.855, 4.983, 6.527]], "Hf": [[8.058, 3.197, 8.41], [1.05, 2.18, 7.119], [5.26, 10.215, 8.132], [2.784, 0.049, 0.475], [8.601, 10.131, 7.595], [6.84, 2.078, 2.824], [4.661, 1.949, 5.186]], "La": [[6.332, 6.496, 7.178], [5.269, 9.441, 2.704], [8.437, 6.957, 3.28]], "O": [[1.742, 1.553, 8.989], [5.567, 1.011, 1.576], [4.247, 7.721, 4.682], [9.234, 0.985, 9.392], [8.732, 7.164, 0.561], [4.434, 0.548, 9.776], [6.705, 9.514, 6.703], [0.63, 1.355, 3.425], [4.071, 10.465, 4.662], [5.073, 3.537, 1.399], [10.036, 9.649, 2.662], [3.021, 2.2, 0.855], [3.854, 8.881, 0.88], [3.417, 2.119, 3.514], [5.154, 1.532, 7.167], [0.692, 0.492, 0.663], [1.191, 4.077, 10.187], [3.67, 6.367, 7.303], [4.138, 3.756, 6.326], [6.25, 6.042, 10.007], [5.044, 8.212, 8.735], [7.093, 8.654, 3.89], [6.359, 4.257, 7.964], [7.864, 6.181, 5.362], [9.992, 5.655, 7.173], [9.694, 9.015, 9.31], [10.083, 3.151, 8.155], [2.374, 6.892, 2.806], [1.998, 9.508, 9.471], [8.785, 0.148, 5.502], [6.587, 8.48, 0.645], [4.641, 6.665, 1.571], [1.664, 9.391, 4.968], [1.787, 4.122, 7.63], [8.509, 2.313, 3.918], [6.372, 0.681, 4.231], [9.556, 8.478, 6.636], [8.736, 4.509, 9.85], [7.873, 1.47, 7.296], [7.209, 5.271, 1.93], [1.377, 7.902, 7.409], [1.138, 8.069, 1.107], [10.034, 2.822, 1.917], [8.269, 0.867, 1.513], [1.814, 4.18, 2.52], [3.633, 9.36, 7.158], [4.134, 3.195, 9.326], [6.732, 2.223, 9.894], [7.192, 10.006, 9.277], [10.386, 2.44, 5.558], [5.871, 3.104, 4.156], [0.271, 0.143, 7.36], [2.43, 10.075, 2.569], [0.239, 6.42, 9.342], [0.155, 7.3, 3.871], [3.132, 6.9, 9.97], [4.287, 4.896, 3.304], [2.23, 5.552, 4.979], [2.474, 1.564, 5.799], [10.513, 5.682, 1.725], [10.122, 4.699, 4.231], [8.235, 3.649, 6.311], [8.041, 7.397, 8.46]], "Ti": [[0.402, 0.012, 9.42], [0.941, 8.708, 2.968], [2.226, 0.796, 4.057], [2.987, 7.77, 8.324], [5.252, 7.469, 10.444]]}}, "structure_relaxed_by_dft": {"cubic_cell_side_angstrom": 10.51, "positions_angstrom": {"Al": [[0.241, 4.714, 8.645], [3.43, 3.426, 2.35], [7.983, 8.384, 9.938], [3.518, 6.281, 3.999], [0.621, 9.146, 6.39], [7.729, 0.852, 10.352], [9.882, 7.271, 7.96], [9.136, 5.014, 5.761], [2.459, 2.939, 9.781], [4.966, 3.24, 7.79], [10.181, 2.907, 3.781], [0.51, 4.055, 1.276], [7.267, 9.907, 5.04], [10.485, 6.923, 0.454], [5.018, 2.146, 0.14], [2.866, 7.376, 1.156], [10.022, 0.9, 1.977], [7.792, 5.591, 0.26], [8.613, 1.973, 5.694], [5.461, 5.135, 2.007], [3.428, 9.046, 5.452], [1.003, 5.67, 3.482], [2.843, 4.982, 6.529]], "Hf": [[8.05, 3.195, 8.389], [1.049, 2.165, 7.116], [5.247, 10.21, 8.119], [2.78, 0.055, 0.468], [8.585, 10.099, 7.585], [6.839, 2.092, 2.81], [4.674, 1.967, 5.171]], "La": [[6.318, 6.508, 7.146], [5.254, 9.449, 2.689], [8.43, 6.96, 3.283]], "O": [[1.745, 1.538, 8.995], [5.576, 1.013, 1.55], [4.244, 7.704, 4.689], [9.22, 0.958, 9.392], [8.725, 7.154, 0.559], [4.427, 0.558, 9.758], [6.673, 9.498, 6.688], [0.634, 1.344, 3.425], [4.063, 10.459, 4.669], [5.075, 3.529, 1.394], [10.018, 9.636, 2.666], [3.018, 2.205, 0.85], [3.848, 8.876, 0.868], [3.44, 2.109, 3.496], [5.158, 1.543, 7.16], [0.692, 0.488, 0.667], [1.179, 4.064, 10.181], [3.651, 6.371, 7.301], [4.142, 3.776, 6.309], [6.256, 6.037, 10.0], [5.014, 8.213, 8.742], [7.067, 8.647, 3.878], [6.357, 4.266, 7.949], [7.861, 6.174, 5.361], [9.974, 5.638, 7.176], [9.684, 8.992, 9.286], [10.077, 3.122, 8.151], [2.374, 6.882, 2.802], [1.996, 9.484, 9.466], [8.765, 0.137, 5.494], [6.582, 8.476, 0.638], [4.649, 6.668, 1.586], [1.668, 9.378, 4.969], [1.788, 4.107, 7.637], [8.505, 2.305, 3.911], [6.358, 0.695, 4.221], [9.541, 8.466, 6.619], [8.754, 4.513, 9.827], [7.879, 1.458, 7.294], [7.211, 5.248, 1.926], [1.354, 7.892, 7.405], [1.132, 8.068, 1.113], [10.02, 2.81, 1.917], [8.261, 0.867, 1.51], [1.798, 4.162, 2.528], [3.616, 9.355, 7.154], [4.13, 3.195, 9.309], [6.728, 2.219, 9.869], [7.175, 9.989, 9.258], [10.377, 2.425, 5.554], [5.885, 3.133, 4.148], [0.267, 0.141, 7.35], [2.436, 10.06, 2.569], [0.244, 6.411, 9.337], [0.16, 7.29, 3.867], [3.135, 6.876, 9.972], [4.271, 4.882, 3.293], [2.219, 5.543, 4.976], [2.481, 1.594, 5.781], [10.503, 5.68, 1.724], [10.112, 4.692, 4.233], [8.232, 3.636, 6.305], [8.032, 7.399, 8.437]], "Ti": [[0.394, 0.016, 9.413], [0.944, 8.707, 2.971], [2.24, 0.806, 4.059], [2.971, 7.771, 8.333], [5.249, 7.454, 10.444]]}}, "run_times": ["melt and quench on the learned potential PET-MAD-S 1.6 (with VASP's single points, to correct its pressure), 6 runs (101 to 104 atoms): 3,740 to 7,496 s each on 4 vCPUs (AMD EPYC, Intel Xeon).", "r²SCAN+rVV10 relaxation in VASP, 6 runs (101 to 104 atoms): 313 to 564 s each on 16 vCPUs (AMD EPYC, Intel Xeon).", "r²SCAN response to a field in VASP, 4 runs (101 to 104 atoms): 1,589 to 2,294 s each on 16 vCPUs (AMD EPYC).", "r²SCAN+rVV10 force constants in VASP, 4 runs (101 to 104 atoms): 588 to 1,061 s each on 16 vCPUs (AMD EPYC, Intel Xeon).", "r²SCAN+rVV10 elastic constants in VASP, 6 runs (101 to 104 atoms): 1,023 to 1,742 s each on 16 vCPUs (AMD EPYC).", "HSE06 levels in VASP, 4 runs (101 to 104 atoms): 195 to 281 s each on 16 vCPUs (AMD EPYC, Intel Xeon).", "r²SCAN optical spectrum in VASP, 4 runs (101 to 104 atoms): 538 to 629 s each on 16 vCPUs (AMD EPYC, Intel Xeon)."]}